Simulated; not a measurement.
{"formula": "Nb6FeSn", "space_group": "Pm-3", "property": "Mössbauer parameters", "of": {"nucleus": "119Sn"}, "method": {"name": "r²SCAN", "program": "dft", "known_error": "In our tests its isomer shifts missed 27 measured ones by 0.12 mm/s on average, and its splittings were typically a quarter off, and too large for tin(II)."}, "notes": ["The parameters are for atoms at rest. Velocities are for the γ ray of 23.87 keV. The splitting has the sign of eQVzz, for the excited level's tabulated quadrupole moment Q of −132 mb (Stone, IAEA, INDC(NDS)-0833, 2021).", "The hyperfine field rests on the calculated magnetic order, leaves out its orbital and dipolar parts, and isn't given as a value. At Sb in Pd₂MnSb it was 15% too large (Phys. Rev. C 13, OSTI 7362589).", "The isomer shift is against CaSnO₃ or SnO₂, from the density at the nucleus by a straight line that is fitted to the measured shifts of 27 sites. How well it ranks similar crystals hasn't been tested.", "Spin–orbit coupling is left out, which can move the gradients at and beside Sn. In our tests it moved some heavy elements' by next to nothing, and Bi's in Bi₂Se₃ by over half.", "The gradients are those of the magnetic state, whose order, uneven filling of the orbitals or slight distortion can give a site a gradient or an asymmetry that the structure's symmetry forbids.", "The remaining notes are on the crystal's structure and ground state.", "r²SCAN puts the magnetic metals Cr, Fe and Co too low in energy beside many of their compounds, so one that has been made can seem unstable, most of all where that element is among its competing phases.", "r²SCAN can give a metal moments that are too large, or that the real one lacks, and can choose the wrong order."], "structure": {"cell": {"a": 5.21}, "sites": [["Nb", "6f", 0.2396, 0, 0.5], ["Fe", "1a", 0, 0, 0], ["Sn", "1b", 0.5, 0.5, 0.5]], "relaxed_in": "r²SCAN", "starting_structure": "a calculated one from the Alexandria database"}, "values": {"sites": {"Sn": {"isomer_shift_mm_per_s": 1.46, "quadrupole_splitting_mm_per_s": -0.01, "Vzz_1e21_V_per_m2": 0.133, "asymmetry": 0.05, "Vzz_axis": "along ⟨100⟩", "contact_hyperfine_field_T": null}}}, "ground_state": {"method": "r²SCAN", "program": "dft", "energy_above_hull_meV_per_atom": 50, "magnetic_order": "antiferromagnetic"}, "notes_on_the_results": {"notes": ["At Sn the calculation gives a contact hyperfine field of zero.", "By Löwdin's projections, Sn's valence shell holds 1.18 s and 3.02 p electrons, of which the p orbital along the axis of Vzz holds 1.01 electrons, and the two across it 1.01 each on average. These counts move charge from anions to cations, so they compare only between sites with like neighbours, and to about 0.03 electron. In our tests an imbalance of under 0.2 electron followed the gradient poorly. In a few test crystals an s electron was worth about +3.6 mm/s of shift, and a p electron −0.4.", "The structure's symmetry would allow no gradient at Sn, but the magnetic order, or a distortion too slight to be shown, breaks that symmetry."]}, "run_times": {"this_property": ["r²SCAN single point with electric field gradients, 2 runs (16 atoms, spin-polarised): 39 s (300 k-points) and 52 s (700 k-points) on 16 vCPUs (AMD EPYC).", "r²SCAN single point (16 atoms, 300 k-points, spin-polarised): 37 s on 16 vCPUs (AMD EPYC).", "Together these used 34 vCPU-minutes."]}}